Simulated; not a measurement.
{"formula": "KPdPS4", "space_group": "P4_2/mnm", "property": "phonon spectrum", "method": {"name": "harmonic phonons by finite displacements in r²SCAN+rVV10", "program": "The DFT code for the forces and phonopy 4.13 for the interpolation, with our own scripts for the force constants and sums", "known_error": "In our tests of r²SCAN on insulators without moments, the highest optical frequency at Γ, without any longitudinal shift, was typically 1.3% from the measured one (91 crystals) and the entropy at 298 K 1.2% (62), with nine in ten within about 6 and 4%, but one soft polar mode was 30% too low."}, "notes": ["The force constants are from frozen waves at 6 distinct wavevectors, on a superlattice that is at least 17 Å across.", "The LO–TO splitting is from Born charges and ε∞ found by perturbation theory with r²SCAN.", "The sums over the modes are given whether or not the crystal survives to each temperature, and leave out anharmonicity and thermal expansion.", "An instability between the calculated wavevectors could be missed, as could a weak one to a uniform strain.", "The Debye temperature is that of a Debye spectrum with the same mean frequency, and can lie far from the usual one, which rests on the sound waves.", "The dispersion's lines are in the reciprocal axes of the conventional cell, and run from Γ up to the wave that doubles the primitive cell. A point with * is interpolated, which is least sure for the lowest branches, and can make a real mode imaginary. At ζ = 0 the longitudinal modes have their shift for that direction.", "The remaining notes are on the crystal's structure and ground state.", "A real form can lie above another if it is made at high pressure or temperature. DFT can also misrank two forms, as r²SCAN puts rutile above anatase, and hcp Co above bcc.", "The gap in r²SCAN+rVV10 is typically 20 to 30% too narrow, by our tests."], "values": {"has_imaginary_modes": false, "highest_frequency_cm-1": 609, "optical_frequencies_at_gamma_cm-1": [30, 30, 47, 47, 49, 53, 58, 59, 59, 60, 67, 72, 72, 85, 87, 87, 88, 88, 97, 97, 100, 116, 116, 118, 124, 130, 131, 131, 136, 136, 151, 151, 155, 157, 157, 165, 179, 201, 202, 206, 209, 209, 209, 235, 236, 236, 240, 266, 266, 285, 285, 302, 302, 303, 303, 311, 311, 319, 319, 322, 323, 325, 325, 343, 345, 417, 417, 421, 422, 546, 547, 547, 547, 556, 556, 558, 561, 582, 582, 591, 608], "frequencies_at_zone_boundary_cm-1": {"Z": [17, 17, 20, 20, 40, 40, 49, 49, 54, 54, 63, 63, 64, 64, 68, 68, 80, 80, 94, 94, 100, 100, 107, 107, 107, 107, 113, 113, 129, 129, 131, 131, 151, 151, 155, 155, 157, 157, 173, 173, 201, 201, 207, 207, 208, 208, 236, 236, 238, 238, 266, 266, 285, 285, 302, 302, 303, 303, 312, 312, 319, 319, 322, 322, 325, 325, 344, 344, 417, 417, 421, 421, 545, 545, 547, 547, 558, 558, 562, 562, 581, 581, 599, 599], "R": [25, 25, 31, 31, 40, 40, 49, 49, 71, 71, 76, 76, 79, 79, 80, 80, 89, 89, 92, 92, 96, 96, 96, 96, 105, 105, 111, 111, 113, 113, 121, 121, 135, 135, 136, 136, 164, 164, 170, 170, 214, 214, 215, 215, 233, 233, 233, 233, 243, 243, 244, 244, 285, 285, 301, 301, 307, 307, 311, 311, 321, 321, 327, 327, 329, 329, 342, 342, 419, 419, 419, 419, 545, 545, 546, 546, 558, 558, 560, 560, 595, 595, 596, 596], "X": [27, 27, 28, 28, 38, 38, 47, 47, 65, 65, 74, 74, 78, 78, 87, 87, 88, 88, 91, 91, 97, 97, 99, 99, 104, 104, 114, 114, 117, 117, 121, 121, 132, 132, 137, 137, 161, 161, 171, 171, 214, 214, 215, 215, 233, 233, 233, 233, 242, 242, 245, 245, 285, 285, 301, 301, 307, 307, 311, 311, 322, 322, 327, 327, 329, 329, 342, 342, 419, 419, 420, 420, 545, 545, 549, 549, 556, 556, 560, 560, 588, 588, 606, 606], "A": [27, 27, 27, 27, 27, 27, 39, 39, 60, 60, 60, 60, 74, 74, 76, 76, 80, 80, 89, 89, 89, 89, 101, 101, 117, 117, 125, 125, 128, 128, 137, 137, 139, 139, 153, 153, 165, 165, 168, 168, 201, 201, 208, 208, 208, 208, 236, 236, 237, 237, 266, 266, 285, 285, 298, 298, 304, 304, 311, 311, 322, 322, 328, 328, 329, 329, 343, 343, 417, 417, 421, 421, 542, 542, 547, 547, 559, 559, 561, 561, 579, 579, 606, 606], "M": [28, 28, 30, 30, 37, 37, 38, 38, 42, 42, 58, 58, 68, 68, 71, 71, 88, 88, 89, 89, 98, 98, 102, 102, 123, 123, 126, 126, 127, 127, 130, 130, 139, 139, 155, 155, 163, 163, 169, 169, 201, 201, 208, 208, 209, 209, 236, 236, 237, 237, 266, 266, 285, 285, 298, 298, 304, 304, 311, 311, 322, 322, 328, 328, 329, 329, 344, 344, 417, 417, 421, 421, 542, 542, 550, 550, 556, 556, 560, 560, 580, 580, 609, 609]}, "dispersion_cm-1": {"(ζ, 0, 0)": {"ζ = 0": [0, 0, 0, 30, 30, 47, 47, 49, 53, 57, 59, 59, 60, 67, 72, 72, 85, 87, 87, 88, 91, 97, 100, 101, 116, 116, 118, 124, 130, 131, 132, 136, 136, 151, 151, 155, 157, 157, 165, 179, 201, 202, 206, 209, 209, 209, 235, 236, 236, 240, 266, 276, 285, 285, 302, 302, 303, 310, 311, 311, 319, 322, 323, 323, 325, 326, 343, 345, 417, 417, 421, 422, 546, 547, 547, 549, 556, 556, 557, 561, 582, 591, 605, 608], "ζ = 1/4*": [13, 20, 25, 38, 42, 47, 49, 49, 51, 51, 63, 64, 69, 73, 76, 77, 80, 90, 91, 91, 95, 96, 99, 100, 114, 118, 118, 122, 125, 128, 129, 129, 130, 133, 136, 149, 159, 161, 166, 177, 209, 211, 211, 212, 217, 219, 233, 235, 235, 237, 260, 266, 285, 285, 301, 302, 304, 309, 311, 311, 321, 323, 325, 325, 327, 327, 342, 344, 418, 418, 420, 421, 545, 546, 548, 549, 556, 556, 559, 561, 584, 591, 605, 607], "ζ = 1/2": [27, 27, 28, 28, 38, 38, 47, 47, 65, 65, 74, 74, 78, 78, 87, 87, 88, 88, 91, 91, 97, 97, 99, 99, 104, 104, 114, 114, 117, 117, 121, 121, 132, 132, 137, 137, 161, 161, 171, 171, 214, 214, 215, 215, 233, 233, 233, 233, 242, 242, 245, 245, 285, 285, 301, 301, 307, 307, 311, 311, 322, 322, 327, 327, 329, 329, 342, 342, 419, 419, 420, 420, 545, 545, 549, 549, 556, 556, 560, 560, 588, 588, 606, 606]}, "(ζ, ζ, 0)": {"ζ = 0": [0, 0, 0, 30, 30, 47, 47, 49, 53, 57, 59, 59, 60, 67, 72, 72, 85, 87, 87, 88, 91, 97, 100, 101, 116, 116, 118, 124, 130, 131, 132, 136, 136, 151, 151, 155, 157, 157, 165, 179, 201, 202, 206, 209, 209, 209, 235, 236, 236, 240, 266, 276, 285, 285, 302, 302, 303, 310, 311, 311, 319, 322, 323, 323, 325, 326, 343, 345, 417, 417, 421, 422, 546, 547, 547, 549, 556, 556, 557, 561, 582, 591, 605, 608], "ζ = 1/4*": [13, 19, 31, 32, 35, 41, 47, 47, 48, 60, 64, 64, 71, 74, 79, 82, 87, 90, 92, 93, 94, 95, 101, 101, 102, 115, 117, 117, 124, 127, 127, 129, 130, 134, 146, 153, 161, 161, 166, 175, 201, 208, 209, 214, 215, 233, 233, 236, 238, 242, 246, 266, 285, 285, 299, 300, 304, 307, 311, 311, 322, 324, 325, 327, 327, 328, 342, 344, 417, 419, 419, 421, 544, 545, 549, 549, 556, 556, 559, 561, 582, 588, 608, 609], "ζ = 1/2": [28, 28, 30, 30, 37, 37, 38, 38, 42, 42, 58, 58, 68, 68, 71, 71, 88, 88, 89, 89, 98, 98, 102, 102, 123, 123, 126, 126, 127, 127, 130, 130, 139, 139, 155, 155, 163, 163, 169, 169, 201, 201, 208, 208, 209, 209, 236, 236, 237, 237, 266, 266, 285, 285, 298, 298, 304, 304, 311, 311, 322, 322, 328, 328, 329, 329, 344, 344, 417, 417, 421, 421, 542, 542, 550, 550, 556, 556, 560, 560, 580, 580, 609, 609]}, "(0, 0, ζ)": {"ζ = 0": [0, 0, 0, 30, 30, 47, 47, 49, 53, 57, 59, 59, 61, 67, 72, 72, 85, 87, 87, 88, 88, 97, 97, 105, 116, 116, 118, 124, 130, 131, 131, 136, 136, 151, 151, 157, 157, 162, 165, 179, 201, 202, 206, 209, 209, 209, 235, 236, 236, 241, 266, 266, 285, 285, 302, 302, 303, 303, 311, 312, 319, 319, 322, 323, 325, 325, 343, 345, 417, 417, 421, 422, 546, 547, 547, 547, 556, 556, 561, 563, 582, 582, 591, 608], "ζ = 1/4*": [10, 10, 23, 27, 27, 47, 48, 48, 53, 56, 61, 61, 61, 66, 71, 71, 81, 81, 89, 93, 93, 100, 100, 107, 111, 113, 113, 123, 127, 130, 131, 131, 147, 151, 151, 157, 157, 160, 168, 177, 201, 202, 206, 208, 209, 209, 236, 236, 236, 240, 266, 266, 285, 285, 302, 302, 303, 303, 311, 312, 319, 319, 322, 323, 325, 325, 343, 345, 417, 417, 421, 422, 546, 546, 546, 547, 557, 557, 561, 563, 582, 582, 594, 605], "ζ = 1/2": [17, 17, 20, 20, 40, 40, 49, 49, 54, 54, 63, 63, 64, 64, 68, 68, 80, 80, 94, 94, 100, 100, 107, 107, 107, 107, 113, 113, 129, 129, 131, 131, 151, 151, 155, 155, 157, 157, 173, 173, 201, 201, 207, 207, 208, 208, 236, 236, 238, 238, 266, 266, 285, 285, 302, 302, 303, 303, 312, 312, 319, 319, 322, 322, 325, 325, 344, 344, 417, 417, 421, 421, 545, 545, 547, 547, 558, 558, 562, 562, 581, 581, 599, 599]}}, "density_of_states": {"bin_width_cm-1": 40, "percent_of_modes": [6, 12, 14, 10, 4, 12, 3, 10, 9, 0, 5, 0, 0, 8, 4, 2]}, "mean_frequency_cm-1": 238, "mean_frequency_by_element_cm-1": {"K": 99, "Pd": 150, "P": 412, "S": 251}, "debye_temperature_of_the_mean_frequency_K": 457, "widest_gap_cm-1": 120, "branch_groups": [{"branches": 40, "range_cm-1": [0, 179], "kinetic_energy_percent": {"S": 45, "K": 30, "Pd": 20}}, {"branches": 12, "range_cm-1": [201, 276], "kinetic_energy_percent": {"S": 71, "P": 21}}, {"branches": 2, "range_cm-1": [285, 286], "kinetic_energy_percent": {"S": 98}}, {"branches": 6, "range_cm-1": [298, 312], "kinetic_energy_percent": {"S": 74, "Pd": 26}}, {"branches": 6, "range_cm-1": [319, 329], "kinetic_energy_percent": {"S": 75, "Pd": 24}}, {"branches": 2, "range_cm-1": [341, 345], "kinetic_energy_percent": {"S": 96}}, {"branches": 4, "range_cm-1": [417, 422], "kinetic_energy_percent": {"S": 100}}, {"branches": 4, "range_cm-1": [542, 550], "kinetic_energy_percent": {"P": 61, "S": 39}}, {"branches": 4, "range_cm-1": [556, 563], "kinetic_energy_percent": {"P": 60, "S": 40}}, {"branches": 4, "range_cm-1": [579, 609], "kinetic_energy_percent": {"P": 63, "S": 37}}], "zero_point_energy_meV_per_atom": 44.3, "vibrational_free_energy_meV_per_atom": {"50 K": 43, "100 K": 39, "200 K": 21, "298 K": -7, "600 K": -132, "1000 K": -355}, "vibrational_entropy_J_per_K_mol_atoms": {"50 K": 5.0, "100 K": 11.8, "200 K": 22.9, "298 K": 31.0, "600 K": 47.1, "1000 K": 59.6}, "isochoric_heat_capacity_J_per_K_mol_atoms": {"50 K": 7.1, "100 K": 12.8, "200 K": 19.0, "298 K": 21.6, "600 K": 24.0, "1000 K": 24.6}, "isochoric_specific_heat_at_298_K_J_per_g_K": 0.497, "mean_on_site_force_constant_N_per_m": {"K": 26, "Pd": 221, "P": 385, "S": 162}, "rms_displacement_along_one_axis_at_298_K_Å": {"K": 0.203, "Pd": 0.156, "P": 0.162, "S": 0.177}, "rms_displacement_along_one_axis_at_0_K_Å": {"K": 0.073, "Pd": 0.046, "P": 0.054, "S": 0.062}, "rms_displacement_by_axis_at_298_K_Å": {"K": {"c": 0.173, "perpendicular to c": 0.216}, "Pd": {"c": 0.156, "perpendicular to c": 0.155}, "P": {"c": 0.152, "perpendicular to c": 0.167}, "S": {"c": 0.17, "perpendicular to c": 0.18}}}, "structure": {"cell": {"a": 8.573, "c": 10.378}, "sites": [["K", "4d", 0, 0.5, 0.25], ["Pd", "2a", 0, 0, 0], ["Pd", "2b", 0, 0, 0.5], ["P", "4f", 0.2492, 0.2492, 0], ["S", "8i", 0.2288, 0.4873, 0], ["S", "8j", 0.1426, 0.1426, 0.1524]], "relaxed_in": "r²SCAN+rVV10", "starting_structure": "a calculated one from the Materials Project"}, "ground_state": {"method": "r²SCAN+rVV10", "program": "dft", "energy_above_hull_meV_per_atom": 8, "magnetic_order": "none"}, "notes_on_the_results": {"notes": ["The optical frequencies at Γ are without the shift of the longitudinal modes, which takes none above the highest.", "The zone's boundary is listed only where a wave doubles the cell. The softest mode there has 40% of its kinetic energy on S, 33% on Pd and 18% on K, and moves the atoms mostly perpendicular to c. K moves furthest.", "The remaining notes are on the crystal's structure and ground state.", "The crystal lies 8 meV per atom above another structure of this formula, one from OQMD in space group I4/mcm."]}, "run_times": {"this_property": ["r²SCAN+rVV10 single point (28 atoms, 32 k-points): 32 s on 4 vCPUs (AMD EPYC).", "r²SCAN+rVV10 single point, 60 runs: from 18 s (28 atoms, 32 k-points) to 47 s (56 atoms, 16 k-points) on 16 vCPUs, summing to 33 min.", "r²SCAN DFPT permittivity and Born charges with their ground state (28 atoms, 36 k-points, further k-points of its own for the field's response): 46 s on 16 vCPUs (AMD EPYC).", "phonopy, phonon spectrum and thermal properties from given force constants (28 atoms): 3 s on 4 vCPUs (AMD EPYC).", "phonopy, phonon density of states from given force constants (28 atoms): 2 s on 4 vCPUs (AMD EPYC).", "phonopy, phonon dispersion from given force constants (28 atoms): 2 s on 4 vCPUs (AMD EPYC).", "Together these used 9.1 vCPU-hours."]}}